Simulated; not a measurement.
{"formula": "La3Ni", "space_group": "Pnma", "property": "relaxed structure and ground state", "method": {"name": "rVV10", "program": "VASP 6.6.1", "in_general": "The crystal is relaxed with density functional theory in VASP, a plane-wave PAW code, using rVV10, a nonlocal van der Waals functional, with spin. DFT starts from a learned potential's guess (PET-MAD or PET-OMat) where that lies near the starting structure, and from the starting structure too where the guess goes far. A few collinear magnetic orders are tried wherever a moment survives, and the relaxation keeps the starting symmetry unless such an order lowers it. All this is at 0 K, for perfectly ordered crystals, without zero-point energy, spin–orbit coupling or a Hubbard U. VASP gives the energies, forces and stresses, and our own optimiser moves the atoms and the cell, with the stress corrected for the finite cutoff."}, "values": {"volume_Å3_per_atom": 30.9, "density_g_per_cm3": 6.39, "formation_energy_eV_per_atom": -0.191, "band_gap_eV": 0.0, "magnetic_order": "none"}, "structure": {"cell": {"a": 7.234, "b": 10.293, "c": 6.64}, "sites": [["La", "4c", 0.034, 0.25, 0.1499], ["La", "8d", 0.1746, 0.0673, 0.6706], ["Ni", "4c", 0.3812, 0.25, 0.9258]], "relaxed_in": "rVV10", "starting_structure": "a calculated one from the Materials Project", "before_relaxation": {"space_group": "Pnma", "cell": {"a": 7.111, "b": 10.253, "c": 6.682}, "sites": [["La", "4c", 0.0423, 0.25, 0.1447], ["La", "8d", 0.1628, 0.0697, 0.6754], ["Ni", "4c", 0.3789, 0.25, 0.9331]]}}, "notes_on_the_results": {"notes": ["Relaxed La₃Ni: space group Pnma, 16 atoms in the primitive cell, 30.90 Å³ per atom, 6.39 g/cm³", "Neighbours: La1 has 2 Ni at 2.92 and 3.03 Å (142° apart) and 10 La at 3.79 to 3.89 Å. La2 has 3 Ni (1 at 2.91, 1 at 2.94 and 1 at 3.67 Å, the nearest two 95° apart) and 10 La at 3.66 to 3.89 Å. Ni has 8 La (6 at 2.91 to 3.03 and 2 at 3.67 Å).", "Formation energy: −0.191 eV per atom, from double hcp La (space group P6_3/mmc) and ferromagnetic fcc Ni (space group Fm-3m).", "Magnetism: no moments. No lower state came from starting with parallel or opposed spins.", "Band gap (rVV10): none, so it is a metal. The density of states at the Fermi level, averaged over about 0.1 eV, is 1.17 per eV per atom."]}, "run_times": {"this_calculation": ["VASP, rVV10 single point, 22 runs (16 atoms): from 5.5 min (12 k-points, spin-polarised, light settings) to 19 min (75 k-points, spin-polarised, light settings) on 32 vCPUs, summing to 3.9 h.", "The learned potential PET-OMat, finite-difference Hessian to precondition DFT's relaxation (16 atoms): 8 s on 4 vCPUs (AMD EPYC).", "VASP, rVV10 relaxation (16 atoms, 54 k-points, 5 steps): 24 min on 32 vCPUs (AMD EPYC).", "VASP, rVV10 single point with band energies (16 atoms, 96 k-points, bands at 72 k-points): 25 min on 32 vCPUs (Intel Xeon).", "Together these used 150 vCPU-hours."]}}